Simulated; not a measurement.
{"formula": "Ir8In", "space_group": "I4/mmm", "property": "Mössbauer parameters", "of": {"nucleus": "193Ir"}, "method": {"name": "r²SCAN", "program": "dft", "known_error": "These runs use's own PAW data, which differ from the ground state's."}, "notes": ["Spin–orbit coupling is left out, which can move the gradients at and beside Ir and In. In our tests it moved some heavy elements' by next to nothing, and Bi's in Bi₂Se₃ by over half.", "Where the asymmetry is near 1, the signs and Vzz's axis say little."], "values": {"sites": {"Ir1": {"isomer_shift_mm_per_s": -0.22, "quadrupole_splitting_mm_per_s": -0.74, "Vzz_1e21_V_per_m2": -4.5, "asymmetry": 0.63, "Vzz_axis": "at right angles to c"}, "Ir2": {"isomer_shift_mm_per_s": -0.17, "quadrupole_splitting_mm_per_s": 0.64, "Vzz_1e21_V_per_m2": 3.78, "asymmetry": 0.82, "Vzz_axis": "at right angles to c (towards a neighbouring Ir)"}}, "mean_isomer_shift_mm_per_s": -0.2}, "structure": {"cell": {"a": 8.27, "c": 3.898}, "sites": [["Ir", "8h", 0.3253, 0.3253, 0], ["Ir", "8i", 0.3355, 0, 0], ["In", "2a", 0, 0, 0]], "relaxed_in": "r²SCAN", "starting_structure": "a calculated one from the Alexandria database"}, "ground_state": {"method": "r²SCAN", "program": "dft", "energy_above_hull_meV_per_atom": 121, "magnetic_order": "none"}, "notes_on_the_results": {"notes": ["The parameters are for atoms at rest. Velocities are for the γ ray of 73 keV. The splitting has the sign of eQVzz, for the ground level's tabulated quadrupole moment Q of +751 mb (Stone, IAEA, INDC(NDS)-0833, 2021). A site's number counts its element's sites in the structure's order.", "By Löwdin's projections in the DFT code, Ir1's d orbitals hold 7.91 electrons, and dxy + dx²−y² − (dxz + dyz)/2 − dz² is +0.03, with z along the axis of Vzz; Ir2's d orbitals hold 7.89 electrons, and dxy + dx²−y² − (dxz + dyz)/2 − dz² is +0.12, with z along the axis of Vzz. These counts move charge from anions to cations, so they compare only between sites with like neighbours, and to about 0.03 electron. A positive imbalance makes Vzz more positive, but uneven p orbitals, which aren't counted, often outweigh it.", "The isomer shift is against Ir metal, from the density at the nucleus by a straight line that is fitted to the measured shifts of 7 sites. So few sites make the known error itself unsure, and five of them are complex ions, which we calculated in salts of our own choice."]}, "run_times": {"this_property": ["r²SCAN single point with electric field gradients (9 atoms, 3,000 k-points): 1.8 min on 4 vCPUs (Intel Xeon).", "r²SCAN single point with electric field gradients on a coarser k-mesh as a check (9 atoms, 1,440 k-points): 56 s on 4 vCPUs (Intel Xeon).", "r²SCAN single point (9 atoms, 648 k-points): 29 s on 4 vCPUs (Intel Xeon).", "Together these used 13 vCPU-minutes."]}}